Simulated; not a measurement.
{"material": "amorphous Ge₃₄Si₃₀Te₃₆", "family": "selector and phase-change alloys", "design": {"base": "Si", "second": "Te", "second_percent": 36, "third": "Ge", "third_percent": 34, "fourth": null, "fourth_percent": 0}, "nominal_atomic_percent": {"Ge": 34.0, "Si": 30.0, "Te": 36.0}, "method": "One cell of this glass, which learned potentials quenched from the melt and DFT then relaxed. One cell's values scatter about the glass's. The melts were cooled under a load, which was chosen to bring six trial glasses near their measured densities. So fast a quench leaves more disorder than a real glass has, and the composition may really crystallise or unmix. VASP then calculated the cells in r²SCAN+rVV10 at one k-point, without spin. A cell counts as relaxed if no force is over 0.15 eV/Å. A learned potential proposes how the ions follow a strain or a field, and directions in which it slides are pinned. That can leave one cell's modulus a fifth too high. The moduli are Voigt's averages, an upper bound. Neighbours are counted within 0.4 Å of the sum of their covalent radii but not across four-membered rings, and their means are over the atoms. The mean bond length averages each kind of bond's median. The formation energy is from the elements' crystals and molecules, whose runs had their own cutoff and k-meshes, with no correction. The electrons' responses are plain r²SCAN's. The spectrum is of independent electrons on a finer mesh, with the empty bands raised by HSE06's shift. Tauc's line is fitted where α is 100,000 to 400,000 per cm. The index is at 1550 nm, from that spectrum alone. The index leaves out the defects' absorption, below the Tauc gap or under 0.25 eV in r²SCAN. A nearly gapless cell's index can be a fifth from the others'.", "check_against_measurements": {"summary": "Against measurements on chalcogenide films and glasses, this method's mean error, and its root-mean-square error in a change, were: density 3% low and 4% (32 cases, and 1 with no value); Young's modulus 14% low and 20% (32 cases); index 7% high and 11% (18 cases); dielectric constant κ 4% high and 24% (8 cases, and 2 with no value); Tauc gap 22% low and 29% (27 cases). Over amorphous materials of all sorts, they were 1% high and 2% for 50 bond lengths, and 1% high and 13% for 53 coordination numbers. Between like materials the Tauc gap did no better than predicting no change. There were too few cases to judge dielectric constant κ. No formation energy or thermal conductivity was compared.", "properties": {"density": {"bar": "met", "least_change_taken_as_resolved": "10%"}, "Young's modulus": {"bar": "missed, with an error in a change of 20%, against a bar of 13% and 44% for predicting no change", "least_change_taken_as_resolved": "22%"}, "refractive index": {"bar": "missed, with an error in a change of 11%, against a bar of 3.5% and 22% for predicting no change", "least_change_taken_as_resolved": "13%"}, "mean bond length": {"bar": "missed, with an error in a change of 2.7% among films, against a bar of 2% and 22% for predicting no change", "least_change_taken_as_resolved": "4%"}, "mean coordination number": {"bar": "missed, with an error in a change of 13% (15% among films), against a bar of 10% and 69% for predicting no change", "least_change_taken_as_resolved": "17%"}}, "failed": {"Tauc gap, between like materials": "an error in a change of 29%, against a bar of 9% and 24% for predicting no change"}}, "doubts": ["Its gap in r²SCAN is under 0.25 eV on the spectrum's finer mesh, and defect levels often inflate such a cell's ε∞, which here is 14.0."], "atoms_in_the_cell": {"Ge": 34, "Si": 30, "Te": 36}, "density_g_per_cm3": 4.659, "youngs_modulus_gpa": 41.437, "mean_coordination": 3.28, "mean_bond_length_angstrom": 2.522, "formation_energy_ev_per_atom": 0.097, "static_dielectric_constant": 19.043, "refractive_index": 4.211, "tauc_gap_ev": 0.639, "bulk_modulus_gpa": 28.309, "shear_modulus_gpa": 16.495, "electronic_dielectric_constant": 14.003, "hse06_gap_between_levels_at_gamma_ev": 0.678, "failures": [], "structure_from_the_learned_potential": {"cubic_cell_side_angstrom": 14.171, "positions_angstrom": {"Ge": [[9.371, 1.493, 3.309], [2.361, 8.201, 2.112], [5.55, 8.741, 4.515], [10.669, 0.945, 13.348], [13.246, 1.119, 7.181], [1.366, 0.507, 4.097], [9.378, 13.188, 10.709], [3.77, 5.416, 4.556], [13.331, 1.489, 4.686], [5.99, 13.288, 1.279], [12.287, 4.019, 10.504], [9.692, 12.316, 8.371], [4.214, 13.219, 6.031], [8.934, 5.126, 1.734], [0.867, 8.88, 10.365], [12.471, 1.435, 0.884], [11.662, 0.712, 3.113], [10.807, 5.073, 12.164], [4.393, 7.248, 2.984], [7.105, 11.932, 10.736], [11.349, 12.661, 13.709], [13.481, 7.435, 11.606], [1.159, 5.549, 4.499], [0.675, 10.492, 13.623], [2.367, 0.595, 1.644], [3.689, 11.196, 11.438], [11.483, 12.414, 3.164], [7.788, 13.888, 3.997], [3.236, 6.697, 12.879], [1.108, 3.789, 12.578], [4.122, 1.175, 7.437], [6.241, 3.898, 4.084], [11.183, 5.285, 0.479], [2.798, 10.262, 0.769]], "Si": [[1.468, 6.822, 0.382], [1.535, 6.767, 7.639], [13.665, 12.379, 0.291], [0.617, 1.465, 12.262], [4.916, 11.296, 7.44], [0.878, 4.55, 0.629], [5.364, 6.784, 7.88], [12.925, 3.772, 1.266], [0.128, 5.252, 10.939], [5.246, 10.619, 9.694], [2.491, 2.079, 9.017], [6.061, 6.853, 1.327], [2.937, 7.629, 10.696], [5.55, 4.63, 8.871], [4.631, 10.017, 13.33], [7.423, 5.039, 10.256], [3.525, 6.983, 6.485], [0.281, 5.094, 6.724], [5.071, 8.245, 9.741], [7.084, 11.163, 6.526], [1.338, 10.939, 11.356], [2.005, 5.8, 9.657], [2.047, 0.462, 10.72], [3.963, 13.61, 11.659], [13.892, 8.199, 13.812], [11.081, 4.268, 8.415], [5.298, 7.736, 13.442], [0.364, 0.387, 0.183], [0.807, 2.858, 7.446], [3.489, 4.04, 9.826]], "Te": [[8.581, 3.607, 11.917], [6.243, 2.863, 7.204], [7.831, 13.593, 6.805], [2.579, 2.487, 5.57], [14.005, 11.882, 2.752], [5.861, 0.087, 10.159], [11.034, 11.278, 11.531], [4.484, 0.715, 13.803], [8.522, 1.306, 0.852], [10.688, 2.038, 7.427], [12.124, 6.032, 6.981], [6.412, 4.341, 1.114], [8.957, 5.676, 8.376], [5.613, 1.263, 3.729], [2.723, 3.387, 1.858], [3.763, 4.054, 12.398], [8.748, 9.858, 7.912], [6.81, 11.34, 13.47], [9.167, 4.001, 4.155], [3.534, 9.572, 6.002], [7.026, 10.815, 4.011], [0.503, 8.07, 3.963], [7.061, 7.182, 6.019], [12.693, 1.464, 10.764], [13.089, 4.078, 3.787], [9.986, 11.375, 1.354], [1.543, 12.979, 6.112], [0.525, 12.774, 9.85], [10.936, 7.481, 11.099], [11.803, 7.774, 1.032], [10.76, 10.857, 5.093], [6.924, 7.452, 11.401], [3.576, 12.151, 2.352], [11.979, 12.317, 7.074], [8.305, 7.676, 2.12], [0.393, 9.011, 7.841]]}}, "structure_relaxed_by_dft": {"cubic_cell_side_angstrom": 14.124, "positions_angstrom": {"Ge": [[9.337, 1.537, 3.375], [2.387, 8.097, 2.132], [5.571, 8.708, 4.481], [10.625, 1.032, 13.303], [13.025, 1.142, 7.288], [1.221, 0.407, 4.048], [9.414, 13.131, 10.754], [3.749, 5.312, 4.455], [13.182, 1.412, 4.776], [5.895, 13.168, 1.284], [12.277, 3.981, 10.464], [9.712, 12.5, 8.293], [4.193, 13.177, 5.926], [9.007, 5.106, 1.76], [0.869, 8.87, 10.323], [12.455, 1.398, 0.894], [11.58, 0.649, 3.132], [10.756, 4.989, 12.116], [4.457, 7.172, 2.948], [7.135, 11.757, 10.656], [11.372, 12.676, 13.64], [13.437, 7.407, 11.569], [1.077, 5.335, 4.395], [0.648, 10.448, 13.616], [2.549, 0.65, 1.728], [3.678, 11.152, 11.427], [11.381, 12.302, 3.171], [7.707, 13.926, 3.906], [3.224, 6.658, 12.826], [1.085, 3.749, 12.58], [4.041, 1.195, 7.302], [6.207, 3.99, 4.255], [11.212, 5.233, 0.457], [2.752, 10.183, 0.833]], "Si": [[1.463, 6.778, 0.38], [1.517, 6.758, 7.574], [13.671, 12.376, 0.339], [0.631, 1.417, 12.264], [4.825, 11.266, 7.408], [0.933, 4.531, 0.694], [5.323, 6.814, 7.816], [12.921, 3.731, 1.314], [0.141, 5.224, 10.922], [5.188, 10.567, 9.65], [2.451, 2.059, 8.961], [6.11, 6.822, 1.27], [2.897, 7.58, 10.664], [5.522, 4.661, 8.777], [4.575, 9.968, 13.343], [7.363, 5.009, 10.223], [3.499, 6.952, 6.402], [0.254, 5.075, 6.68], [5.013, 8.21, 9.701], [7.007, 11.176, 6.502], [1.315, 10.928, 11.356], [1.972, 5.771, 9.585], [2.076, 0.472, 10.691], [4.023, 13.569, 11.567], [13.842, 8.16, 13.783], [11.012, 4.285, 8.418], [5.275, 7.707, 13.39], [0.476, 0.403, 0.262], [0.713, 2.84, 7.449], [3.472, 4.03, 9.725]], "Te": [[8.568, 3.461, 11.775], [6.22, 2.906, 7.091], [7.749, 13.605, 6.716], [2.444, 2.484, 5.532], [13.941, 11.833, 2.813], [5.899, 14.097, 9.983], [11.209, 11.283, 11.408], [4.57, 0.698, 13.683], [8.499, 1.331, 0.909], [10.464, 2.091, 7.414], [12.067, 6.06, 6.991], [6.558, 4.316, 1.038], [8.957, 5.811, 8.471], [5.551, 1.384, 3.708], [2.97, 3.538, 1.746], [3.734, 4.035, 12.312], [8.725, 10.026, 7.977], [6.777, 11.225, 13.54], [9.226, 4.069, 4.213], [3.494, 9.54, 5.91], [7.015, 10.788, 3.979], [0.469, 7.912, 3.931], [7.102, 7.204, 6.047], [12.629, 1.416, 10.803], [12.868, 4.006, 3.837], [9.955, 11.335, 1.257], [1.546, 12.92, 6.174], [0.572, 12.744, 9.78], [10.863, 7.458, 11.131], [11.66, 7.8, 0.932], [10.728, 10.676, 5.099], [6.902, 7.453, 11.367], [3.573, 12.024, 2.428], [11.967, 12.384, 6.9], [8.325, 7.637, 2.164], [0.397, 9.009, 7.797]]}}, "run_times": ["melt and quench on a learned NEP in LAMMPS, and an anneal on PET-MAD-S 1.6, 6 runs (100 atoms): 837 to 1,105 s each on 4 vCPUs (AMD EPYC, Intel Xeon).", "r²SCAN+rVV10 relaxation in VASP, 6 runs (100 atoms): 405 to 757 s each on 16 vCPUs (AMD EPYC, Intel Xeon).", "r²SCAN response to a field in VASP, 4 runs (100 atoms): 2,141 to 5,969 s each on 16 vCPUs (AMD EPYC, Intel Xeon).", "r²SCAN+rVV10 force constants in VASP, 4 runs (100 atoms): 359 to 680 s each on 16 vCPUs (AMD EPYC, Intel Xeon).", "r²SCAN+rVV10 elastic constants in VASP, 6 runs (100 atoms): 793 to 1,011 s each on 16 vCPUs (AMD EPYC).", "HSE06 levels in VASP, 4 runs (100 atoms): 165 to 191 s each on 16 vCPUs (AMD EPYC).", "r²SCAN optical spectrum in VASP, 4 runs (100 atoms): 413 to 854 s each on 16 vCPUs (AMD EPYC)."]}